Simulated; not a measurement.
{"formula": "Sr2CuTeS5", "space_group": "Cmc2_1", "property": "effective masses", "method": {"name": "r²SCAN without spin–orbit coupling or phonons, as the bare bands' conductivity masses, averaged over each edge's carriers at 300 K", "program": "The DFT code and BoltzTraP2 26.3.1", "known_error": "Our tests don't cover masses that fail their checks, or that are from a gap under 0.1 eV."}, "notes": ["Carrier masses, by BoltzTraP2 on the DFT code's bands in r²SCAN without spin–orbit coupling, whose gap is 0.09 eV. They are averaged over the carriers in all of a band edge's valleys at 300 K, with one relaxation time. The figures in these notes are only a guide, and aren't given as values.", "Values are capped at 50 mₑ. A heavier mass is only rough, and the interpolation's noise can make it far too light.", "The remaining notes are on the crystal's structure and ground state.", "r²SCAN can choose the wrong magnetic order, or give one to a crystal that really has none."], "caution": "Some of these results are doubtful; see the notes after them.", "values": {"electron_mass_mₑ": null, "hole_mass_mₑ": null}, "structure": {"cell": {"a": 4.016, "b": 17.519, "c": 11.959}, "sites": [["Sr", "4a", 0, 0.1122, 0], ["Sr", "4a", 0, 0.1197, 0.3777], ["Cu", "4a", 0, 0.4734, 0.2407], ["Te", "4a", 0, 0.2081, 0.684], ["S", "4a", 0, 0.0317, 0.673], ["S", "4a", 0, 0.2882, 0.0321], ["S", "4a", 0, 0.2936, 0.3362], ["S", "4a", 0, 0.3482, 0.6875], ["S", "4a", 0, 0.4994, 0.9218]], "relaxed_in": "r²SCAN", "starting_structure": "a calculated one from the Alexandria database"}, "ground_state": {"method": "r²SCAN", "program": "dft", "energy_above_hull_meV_per_atom": 69, "magnetic_order": "antiferromagnetic"}, "notes_on_the_results": {"notes": ["Electrons: 0.87 mₑ along c, 1.03 along a and 7.80 along b, with a harmonic mean of 1.34. Their density-of-states mass, with all bands and valleys, is 1.61 mₑ. At the edge's own wavevector, the next band of its spin lies 0.50 eV higher. Among the states within 0.1 eV of the edge, that vertical distance falls to about 0.35 eV.", "Holes: 0.33 mₑ along a, 1.35 along c and 82 along b, with a harmonic mean of 0.79. Their density-of-states mass, with all bands and valleys, is 1.82 mₑ. At the edge's own wavevector, the next band of its spin lies 0.37 eV lower. Among the states within 0.1 eV of the edge, that vertical distance falls to about 0.15 eV.", "The magnetic cell is twice as large as the crystal's primitive cell. That folds the bands, so the next band can be the same one, brought from another wavevector.", "With a gap under 0.1 eV the masses are unsure, since a slight error in the levels could close it, or change a light mass greatly.", "The remaining notes are on the crystal's structure and ground state.", "Only some starts reach its moments, and DFT often gives such a metal moments that the real one lacks, so this one's may not be real.", "The ground state's band edges weren't searched for again with spin–orbit coupling, so its gap with that may be too wide.", "In r²SCAN, a gap as narrow as this crystal's is often half the real one, or less."]}, "run_times": {"this_property": ["r²SCAN single point with band energies, 9 runs (36 atoms, 120 k-points, spin-polarised): from 1.7 min (bands at 2 k-points) to 10 min (bands at 266 k-points) on 16 vCPUs, summing to 59 min.", "BoltzTraP2, band interpolation and Boltzmann transport (36 atoms, 16 bands, 477 irreducible k-points): 20 s on 4 vCPUs (AMD EPYC).", "Together these used 16 vCPU-hours."]}}